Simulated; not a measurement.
{"formula": "CoV3S6", "space_group": "P6_322", "property": "magnetic moments under pressure", "method": {"name": "r²SCAN, from cells of slightly less and more volume with the shape and atoms relaxed, at 0 K", "program": "dft", "known_error": "In our tests of r²SCAN on three strongly magnetic metals, the net moment's fall with pressure was within 12% of the measured one in two of them, but three times too small in YFe₂, and in 29 crystals whose d ln m/d ln V was 1 or more, another meta-GGA found no magnetic order in half, and typically differed by a factor of two in the rest."}, "notes": ["The remaining notes are on the crystal's structure and ground state.", "Without a U, r²SCAN can turn an insulating sulfide or selenide with moments into a metal, as r²SCAN did GaV₄S₈ in our tests, though most such metals had no gap in HSE06 either.", "r²SCAN can give a metal moments that are too large, or that the real one lacks, and can choose the wrong order."], "caution": "Some of these results are doubtful; see the notes after them.", "structure": {"cell": {"a": 5.555, "c": 11.733}, "sites": [["Co", "2c", "1/3", "2/3", 0.25], ["V", "2a", 0, 0, 0], ["V", "4f", "1/3", "2/3", 0.5023], ["S", "12i", -0.0015, 0.3324, 0.624]], "relaxed_in": "r²SCAN", "starting_structure": "a guess, made by putting other elements into another crystal's structure, and relaxing or resizing it with learned potentials"}, "values": {"log_moment_slope_with_log_volume": 5.79, "hydrostatic_bulk_modulus_GPa": 66.9}, "ground_state": {"method": "r²SCAN", "program": "dft", "energy_above_hull_meV_per_atom": 47, "magnetic_order": "antiferromagnetic"}, "notes_on_the_results": {"notes": ["With 2% less and more volume (steps of 0.02 in ln V), and the shape and atoms relaxed, in the same magnetic order, the pressure changes by +1.43 and −1.25 GPa, which is a bulk modulus of 66.9 GPa. Each 1% of volume changes a by 0.26% and c by 0.48%.", "The integral of the spin density's size, which is 0.40 μB per atom, changes by −11.97% when squeezed and by +11.18% when stretched, so d ln m/d ln V is 5.79.", "Its elastic constants didn't settle whether the structure is mechanically stable, and these results are for it with its symmetry kept.", "The remaining notes are on the crystal's structure and ground state.", "In its magnetic order, a distortion shifts atoms by up to 0.01 Å, which is averaged out in the structure that is given."]}, "run_times": {"this_property": ["r²SCAN relaxation in a fixed cell, 6 runs (40 atoms, 144 k-points, spin-polarised): from 58 s (1 step) to 6.0 min (3 steps) on 16 vCPUs, summing to 16 min."]}}